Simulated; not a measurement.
{"formula": "CaPb3Cl4F4", "space_group": "P4mm", "property": "refractive index and optical absorption", "method": {"name": "r²SCAN with spin–orbit coupling, by independent particles, with the shift that would give HSE06's gap without the coupling, and without excitons, local fields or phonons", "program": "dft", "known_error": "In our tests it missed 15 measured gaps of compounds of Tl, Pb or Bi by 0.4 eV on average, mostly too low, and eight refractive indices were 4% too high."}, "notes": ["Each transition is smeared by 0.1 eV, which limits how well an onset is placed.", "In our tests on five halides of Tl or Pb, HSE06's gap with the coupling was 0.4 to 1.0 eV narrower than the measured one.", "The remaining notes are on the crystal's structure and ground state.", "Without spin–orbit coupling, the gap in r²SCAN of a halide of Tl or Pb is typically about 10% too narrow.", "With spin–orbit coupling a gap in r²SCAN is usually too narrow, so it needn't be nearer the real one than the gap without."], "structure": {"cell": {"a": 4.056, "c": 14.319}, "sites": [["Ca", "1a", 0, 0, 0], ["Pb", "1a", 0, 0, 0.4987], ["Pb", "1b", 0.5, 0.5, 0.1925], ["Pb", "1b", 0.5, 0.5, 0.7093], ["Cl", "1a", 0, 0, 0.2663], ["Cl", "1a", 0, 0, 0.7854], ["Cl", "1b", 0.5, 0.5, 0.4213], ["Cl", "1b", 0.5, 0.5, 0.9257], ["F", "2c", 0.5, 0, 0.0868], ["F", "2c", 0.5, 0, 0.6029]], "relaxed_in": "r²SCAN", "starting_structure": "a calculated one, made by putting other elements into a structure from the Materials Project or the Crystallography Open Database and relaxing it with the learned potential PET-OMat"}, "values": {"refractive_index_at_long_wavelengths": 2.03, "electronic_permittivity": 4.11, "refractive_index_at_589_nm": 2.09, "refractive_index_at_589_nm_by_polarisation": {"across c": 2.12, "along c": 2.02}, "birefringence_at_long_wavelengths": 0.091, "birefringence_at_589_nm": 0.106, "abbe_number": 24, "onset_of_direct_absorption_at_1_per_μm_eV": 4.64, "onset_above_band_gap_eV": 0.24, "onset_of_direct_absorption_at_10_per_μm_eV": 4.83, "direct_absorption_at_589_nm_per_μm": 0, "efficiency_of_an_ideal_solar_cell_0.5_μm_thick_by_direct_absorption_percent": 0.0}, "ground_state": {"method": "r²SCAN", "program": "dft", "energy_above_hull_meV_per_atom": 30, "magnetic_order": "none"}, "notes_on_the_results": {"notes": ["Every transition is moved up by 0.68 eV, which without the coupling would make the least direct gap 4.93 eV, as in HSE06. The coupling narrows r²SCAN's least direct gap by 0.37 eV, to 3.88 eV, which the shift makes 4.56 eV. It narrows r²SCAN's band gap by 0.38 eV, and the same change turns the 4.78 eV in HSE06 into 4.40 eV.", "The polarisations' onsets lie close together: their spread, from where one reaches 1 per μm to where all do, is 0.04 eV.", "Up to 12 eV, the mean ε₂, smoothed by 0.1 eV, has peaks of 5.7 at 5.8 eV and 6.4 at 7.9 eV.", "Without the coupling, by the same functional and shift, absorption would reach 1 per μm at 5.18 eV, which is 0.40 eV above its band gap of 4.78 eV; the spread between polarisations would be 0.28 eV; the index at 589 nm would be 2.04; the Abbe number would be 28.7; a film's efficiency would be 0.0%."]}, "run_times": {"this_property": ["r²SCAN single point, 2 runs (12 atoms): 7 s (36 k-points) and 15 s (243 k-points) on 4 vCPUs (Intel Xeon).", "HSE06 single point with band energies (12 atoms, 36 k-points, bands at 4 k-points): 10 s on 16 vCPUs (AMD EPYC).", "r²SCAN+SOC single point with band energies (12 atoms, 36 k-points, with a search for the band edges over many further k-points): 9 s on 16 vCPUs (AMD EPYC).", "r²SCAN+SOC single point with independent-particle optics (12 atoms, 128 k-points, 8,192-point k-mesh for the optics, 210 bands): 7.4 min on 16 vCPUs (AMD EPYC).", "r²SCAN single point with independent-particle optics (12 atoms, 128 k-points, 8,192-point k-mesh for the optics, 105 bands): 63 s on 16 vCPUs (AMD EPYC).", "r²SCAN single point with independent-particle optics (12 atoms, 64 k-points, 16-point k-mesh for the optics, 105 bands, k·p interpolation between the k-points): 47 s on 4 vCPUs (Intel Xeon).", "Together these used 2.4 vCPU-hours."]}}